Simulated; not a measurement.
{"formula": "SnTe", "space_group": "Pnma", "property": "Raman spectrum", "method": {"name": "harmonic modes at Γ, from force constants by displacements in r²SCAN+rVV10, and Born charges and Raman tensors by perturbation theory in r²SCAN, with Placzek's formula for a powder's areas at 532 nm and 300 K, off resonance", "program": "The DFT code, with our own scripts for the modes, their symmetries and their areas", "known_error": "In our tests on 40 insulators, half of 110 measured Raman lines were met within 1.4%, and nine in ten within 7%."}, "notes": ["Strongest means of largest area. Widths aren't calculated, and a narrow line may stand taller.", "Only a few kinds of bond are examined in naming a mode's motion, so it may also stretch others.", "The values leave out spin–orbit coupling."], "caution": "Some of these results are doubtful; see the notes after them.", "values": {"lines_allowed_by_symmetry": 12, "strongest_line_cm-1": null, "strongest_line_percent_of_area": null, "strongest_line_efficiency_1e-9_per_cm_per_sr": null, "total_efficiency_1e-9_per_cm_per_sr": null, "lines": [{"frequency_cm-1": 21, "symmetry": "B3g", "area_percent_of_strongest": null, "kinetic_energy_and_motion": "Sn 51%, Te 49%"}, {"frequency_cm-1": 26, "symmetry": "Ag", "area_percent_of_strongest": null, "kinetic_energy_and_motion": "Sn 55%, Te 45%"}, {"frequency_cm-1": 44, "symmetry": "B1g", "area_percent_of_strongest": null, "kinetic_energy_and_motion": "Sn 69%, Te 31%"}, {"frequency_cm-1": 45, "symmetry": "Ag", "area_percent_of_strongest": null, "kinetic_energy_and_motion": "Sn 56%, Te 44%"}, {"frequency_cm-1": 50, "symmetry": "B2g", "area_percent_of_strongest": null, "kinetic_energy_and_motion": "Sn 54%, Te 46%"}, {"frequency_cm-1": 59, "symmetry": "B2g", "area_percent_of_strongest": null, "kinetic_energy_and_motion": "Sn 60%, Te 40%"}, {"frequency_cm-1": 94, "symmetry": "B3g", "area_percent_of_strongest": null, "kinetic_energy_and_motion": "Te 51%, Sn 49%; stretches Sn–Te"}, {"frequency_cm-1": 112, "symmetry": "B1g", "area_percent_of_strongest": null, "kinetic_energy_and_motion": "Te 69%, Sn 31%; stretches Sn–Te"}, {"frequency_cm-1": 113, "symmetry": "Ag", "area_percent_of_strongest": null, "kinetic_energy_and_motion": "Te 57%, Sn 43%; stretches Sn–Te"}, {"frequency_cm-1": 125, "symmetry": "B2g", "area_percent_of_strongest": null, "kinetic_energy_and_motion": "Te 61%, Sn 39%; stretches Sn–Te"}, {"frequency_cm-1": 132, "symmetry": "Ag", "area_percent_of_strongest": null, "kinetic_energy_and_motion": "Te 55%, Sn 45%; stretches Sn–Te"}, {"frequency_cm-1": 149, "symmetry": "B2g", "area_percent_of_strongest": null, "kinetic_energy_and_motion": "Te 53%, Sn 47%; stretches Sn–Te"}], "optical_modes_by_where_symmetry_allows_them": {"Raman": "4Ag + 2B1g + 4B2g + 2B3g", "infrared": "3B1u + B2u + 3B3u", "neither Raman nor infrared": "2Au"}, "mean_electronic_permittivity": 20.2}, "measured": ["Measured on SnTe (Fm-3m): electronic permittivity 45."], "structure": {"cell": {"a": 12.256, "b": 4.429, "c": 4.748}, "sites": [["Sn", "4c", 0.12, 0.25, 0.0922], ["Te", "4c", 0.358, 0.25, 0.0112]], "relaxed_in": "r²SCAN+rVV10", "starting_structure": "a calculated one from the Open Quantum Materials Database"}, "ground_state": {"method": "r²SCAN+rVV10", "program": "dft", "energy_above_hull_meV_per_atom": 13, "magnetic_order": "none"}, "notes_on_the_results": {"notes": ["In r²SCAN+rVV10 the crystal has almost no gap, so any laser would be in resonance. So the lines' areas are unsettled, and nothing that rests on them counts as a value.", "Its lines under 50 cm⁻¹ aren't counted among the strongest, in the shares or in the efficiencies. They lie close to the laser's own line, and their areas go nearly as the inverse square of an unsure frequency. As calculated, and in percent of the strongest line above 50 cm⁻¹, those areas are 6 at 21, 22 at 26, 8 at 44 and 54 at 45 cm⁻¹.", "By the unsettled areas, the line of largest area above 50 cm⁻¹, at 94 cm⁻¹ and of symmetry B3g, has an efficiency of 289233 × 10⁻⁹ per cm and steradian, and 44% of the area of all the lines above 50 cm⁻¹. Together, they have 664070 × 10⁻⁹ per cm and steradian.", "The line at 113 cm⁻¹ is 67% as strong as the strongest, so the calculation's error could make them change places.", "In the vibration at 94 cm⁻¹, with the largest move of an atom taken as 0.1 Å, the first-order changes of length include −0.15 to +0.15 Å for Sn–Te (2.94 to 2.99 Å long, and changing most at 2.99).", "With a least direct gap of only 0.76 eV in r²SCAN+rVV10, the Raman strengths are rough, and in our test a gap of 1.2 eV gave ZnO the wrong strongest line. They grow fast as a gap narrows, so any error in the gap shows in them, and a laser of 2.33 eV that is near the real gap, or above it, gives other strengths, by resonance.", "A separate calculation of its harmonic spectrum, by frozen waves, found no imaginary mode at its own wavevectors.", "The remaining notes are on the crystal's structure and ground state.", "The crystal lies 13 meV per atom above another structure of this formula, a measured one (COD 4031692) in space group Fm-3m.", "In r²SCAN+rVV10, a gap as narrow as this crystal's is often half the real one, or less."]}, "run_times": {"this_property": ["r²SCAN+rVV10 finite-difference Γ-point phonons with their ground state (8 atoms, 168 k-points): 71 s on 16 vCPUs (AMD EPYC).", "r²SCAN DFPT permittivity and Born charges with their ground state (8 atoms, 168 k-points, further k-points of its own for the field's response): 66 s on 16 vCPUs (AMD EPYC).", "r²SCAN DFPT Raman tensors and χ⁽²⁾ with their ground state (8 atoms, 50 k-points, 780-point k-mesh for the density and further k-points of its own for the field's response): 16 min on 16 vCPUs (AMD EPYC).", "Together these used 4.9 vCPU-hours."]}}